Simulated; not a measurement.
{"formula": "W5Ir6Pt", "space_group": "Immm", "property": "plasma frequency and Fermi velocity", "method": {"name": "r²SCAN", "program": "The DFT code and BoltzTraP2 26.3.1", "known_error": "In our tests on 28 metals, its plasma frequencies missed the measured ones by 13% in the median and were mostly too high, most of all in the magnets Fe and FeSn, at 1.7 and 2.6 times the measured."}, "notes": ["BoltzTraP2 interpolated the bands from 3789 irreducible k-points. The sums over the Fermi surface are at 300 K, without spin–orbit coupling. The plasma frequency is Drude's, unscreened. All electrons are taken to have one mean free path λ, which isn't calculated. Correlations that make electrons heavier are left out."], "values": {"plasma_frequency_eV": 3.94, "rms_fermi_velocity_1e5_m_per_s": 4.24, "resistivity_times_mean_free_path_1e-16_ohm_m2": 14.8, "lowest_plasma_frequency_eV": 3.1, "highest_plasma_frequency_eV": 4.88, "resistivity_times_mean_free_path_along_best_axis_1e-16_ohm_m2": 9.81, "resistivity_times_mean_free_path_along_worst_axis_1e-16_ohm_m2": 21.6}, "structure": {"cell": {"a": 3.91, "b": 7.783, "c": 11.71}, "sites": [["W", "2a", 0, 0, 0], ["W", "4i", 0, 0, 0.3293], ["W", "4j", 0.5, 0, 0.1658], ["Ir", "4h", 0, 0.2549, 0.5], ["Ir", "8l", 0, 0.2487, 0.1678], ["Pt", "2d", 0.5, 0, 0.5]], "relaxed_in": "r²SCAN", "starting_structure": "a calculated one from the Alexandria database"}, "ground_state": {"method": "r²SCAN", "program": "dft", "energy_above_hull_meV_per_atom": 67, "magnetic_order": "none"}, "notes_on_the_results": {"notes": ["The plasma frequency is 4.88 eV along a, 3.62 along c and 3.10 along b, with a root mean square of 3.94. On their own k-mesh, these sums have 0.49 states per eV and atom at the Fermi level.", "The resistivity times λ is 9.81 × 10⁻¹⁶ Ω m² along a, 18.4 along c and 21.6 along b, with a harmonic mean of 14.8."]}, "run_times": {"this_property": ["r²SCAN single point with band energies, 13 runs (12 atoms, 288 k-points): from 14 s (bands at 76 k-points) to 92 s (bands at 947 k-points) on 16 vCPUs, summing to 8.0 min.", "BoltzTraP2, band interpolation and Boltzmann transport, 4 runs (12 atoms, 10 bands): from 5 s (76 irreducible k-points) to 12 s (1,319 irreducible k-points) on 4 vCPUs (AMD EPYC), summing to 29 s.", "BoltzTraP2, band interpolation and Boltzmann transport (12 atoms, 10 bands, 3,789 irreducible k-points): 46 s on 32 vCPUs (Intel Xeon).", "Together these used 2.6 vCPU-hours."]}}